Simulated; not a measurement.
{"formula": "La5Ru2Ga", "space_group": "I4/mcm", "property": "electric field gradients and quadrupole couplings", "method": {"name": "r²SCAN", "program": "dft", "known_error": "In our tests on 74 crystals, 83 quadrupole couplings of various elements lay typically 10% from the measured ones, and within 25% four times in five, though small ones can be far off."}, "notes": ["The gradients are for atoms at rest. Vzz is the tensor's principal value of largest size. A coupling is the size of eQVzz/h, for the isotope's tabulated quadrupole moment Q (Stone, IAEA, INDC(NDS)-0833, 2021). A site's number counts its element's sites in the structure's order."], "caution": "Some of these results are doubtful; see the notes after them.", "structure": {"cell": {"a": 7.901, "c": 14.195}, "sites": [["La", "4c", 0, 0, 0], ["La", "16l", 0.1684, 0.6684, 0.133], ["Ru", "8h", 0.3608, 0.8608, 0], ["Ga", "4a", 0, 0, 0.25]], "relaxed_in": "r²SCAN", "starting_structure": "a calculated one from the Alexandria database"}, "values": {"sites": {"La1": {"Vzz_1e21_V_per_m2": -2.42, "asymmetry": 0.0, "isotope": "139La", "quadrupole_coupling_size_MHz": 12.1, "highest_NQR_line_MHz": 2.59}, "La2": {"Vzz_1e21_V_per_m2": 8.66, "asymmetry": 0.33, "isotope": "139La", "quadrupole_coupling_size_MHz": 43.1, "highest_NQR_line_MHz": 9.14}, "Ru": {"Vzz_1e21_V_per_m2": -3.51, "asymmetry": 0.2, "isotope": "101Ru", "quadrupole_coupling_size_MHz": 39.0, "highest_NQR_line_MHz": 11.6}, "Ga": {"Vzz_1e21_V_per_m2": -3.07, "asymmetry": 0.0, "Vzz_axis": "along c (towards a neighbouring La)", "isotope": "69Ga", "quadrupole_coupling_size_MHz": 12.7, "highest_NQR_line_MHz": 6.35}}}, "ground_state": {"method": "r²SCAN", "program": "dft", "energy_above_hull_meV_per_atom": 40, "magnetic_order": "none"}, "notes_on_the_results": {"notes": ["By Löwdin's projections, Ga's p orbital along the axis of Vzz holds 0.86 electrons, and the two across it 0.81 each on average. These counts move charge from anions to cations, so they compare only between sites with like neighbours, and to about 0.03 electron. In our tests an imbalance of under 0.2 electron followed the gradient poorly.", "At La1, La2 and Ru, a coarser mesh of k-points may change the gradient by up to a quarter, or by 0.04 × 10²¹ V/m² where it is small."]}, "run_times": {"this_property": ["r²SCAN single point with electric field gradients (16 atoms, 432 k-points): 21 s on 16 vCPUs (AMD EPYC).", "r²SCAN single point with electric field gradients (16 atoms, 200 k-points): 41 s on 4 vCPUs (Intel Xeon).", "r²SCAN single point (16 atoms, 200 k-points): 59 s on 4 vCPUs (Intel Xeon).", "Together these used 12 vCPU-minutes."]}}